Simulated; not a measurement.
{"formula": "KLuW2O8", "space_group": "C2/c", "property": "the optical frequencies, with the atoms that move in each", "method": {"name": "lattice dynamics at Γ, starting from the crystal as relaxed in RPBE", "program": "our DFT code", "run_in": "RPBE", "as_run": ["Our DFT code calculated the vibrations at Γ by perturbation theory in RPBE, for the relaxed crystal."], "in_general": "The harmonic frequencies at the zone centre of the primitive cell are calculated in the ground state's own method and magnetic order, for a metal or an insulator. They leave out the longitudinal shift, anharmonicity and the rest of the zone, so they can't show that a crystal is stable. Against 15 or more crystals' measurements, r²SCAN's and HSE06's highest frequency was typically 2 or 3% off, more if soft. Our DFT code gives the force constants, or VASP the forces on displaced atoms, from which our own scripts take them. The scripts impose the crystal's symmetry and the acoustic sum rule, and find the modes."}, "notes": ["Our DFT code calculated the vibrations at Γ by perturbation theory in RPBE, for the relaxed crystal."], "structure": {"cell": {"a": 11.079, "b": 10.444, "c": 7.778, "beta": 131.74}, "sites": [["K", "4e", 0, 0.1998, 0.25], ["Lu", "4e", 0, 0.7765, 0.25], ["W", "8f", 0.195, 0.4961, 0.2342], ["O", "8f", 0.0158, 0.3912, 0.9571], ["O", "8f", 0.1401, 0.0935, 0.7046], ["O", "8f", 0.1904, 0.4224, 0.4371], ["O", "8f", 0.2073, 0.1473, 0.1145]], "relaxed_in": "RPBE", "starting_structure": "a measured one from the Crystallography Open Database"}, "values": {"lowest_optical_vibration_at_Γ_in_cm⁻¹": 51, "highest_vibration_at_Γ_without_the_longitudinal_shift_in_cm⁻¹": 902}, "notes_on_the_results": {"notes": ["Optical vibrations at Γ in cm⁻¹, each with the element that has the largest share of its kinetic energy: 51 (56% Lu), 81 (51% Lu), 82 (75% W), 89 (52% W), 92 (57% W), 95 (47% W), 97 (80% K), 100 (75% Lu), 100 (43% Lu), 108 (59% W), 110 (64% O), 111 (49% K), 115 (85% K), 129 (60% K), 133 (50% W), 134 (61% K), 141 (55% K), 143 (53% W), 153 (40% W), 153 (45% O), 161 (67% O), 176 (94% O), 196 (58% O), 201 (56% W), 209 (94% O), 216 (88% O), 225 (97% O), 227 (60% O), 257 (75% O), 260 (91% O), 265 (93% O), 271 (92% O), 272 (98% O), 272 (95% O), 299 (88% O), 299 (96% O), 303 (93% O), 323 (95% O), 329 (94% O), 330 (94% O), 340 (93% O), 342 (82% O), 352 (94% O), 371 (95% O), 383 (89% O), 395 (97% O), 396 (95% O), 403 (94% O), 411 (97% O), 420 (99% O), 433 (86% O), 491 (100% O), 494 (100% O), 536 (92% O), 552 (93% O), 597 (98% O), 604 (98% O), 701 (93% O), 722 (93% O), 737 (92% O), 743 (92% O), 748 (93% O), 759 (94% O), 769 (91% O), 797 (93% O), 837 (99% O), 868 (97% O), 884 (97% O), 902 (96% O). In a polar crystal these are the transverse frequencies.", "Each element's frequency in cm⁻¹, if one of its atoms moved in every primitive cell, all in step, with the other atoms held, as a root mean square over sites and directions: K 119, Lu 120, W 259 and O 492. The root mean square of all the frequencies at Γ, with the three acoustic ones as zero, is 418 cm⁻¹."]}, "run_times": {"this_calculation": ["Our DFT code, RPBE DFPT Γ-point phonons with their ground state (24 atoms, 3×3×3 k-mesh): 29 s on 16 vCPUs (AMD EPYC)."]}}